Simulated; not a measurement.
{"formula": "LaZrO2N", "space_group": "Pnma", "property": "infrared spectrum", "method": {"name": "r²SCAN, from the harmonic vibrations at Γ and the Born charges", "program": "dft", "known_error": "In our tests of r²SCAN on 200 measured infrared and Raman lines of 41 crystals, half of the frequencies were within 1.6% and nine in ten within 7%, soft ones worst, but no intensity was compared with a measurement."}, "notes": ["By symmetry, the optical modes are 7Ag + 5B1g + 7B2g + 5B3g, seen in Raman spectra alone; 9B1u + 7B2u + 9B3u, seen in infrared spectra alone; and 8Au, seen in neither.", "Only a few kinds of bond are examined in naming a mode's motion, so it may also stretch others.", "The lines are at their harmonic, transverse frequencies. Stability away from Γ wasn't calculated. Intensities are areas, averaged over directions and for a mole of the formula as it's written. A relative one has the largest as 100, and is null where symmetry forbids the line. Brackets give the direction of the field that is absorbed. Only the main shares of the kinetic energy are given.", "The remaining notes are on the crystal's structure and ground state.", "The gap in r²SCAN is typically 20 to 30% too narrow, by our tests."], "structure": {"cell": {"a": 5.777, "b": 8.49, "c": 5.742}, "sites": [["La", "4c", 0.0314, 0.25, 0.4888], ["Zr", "4a", 0, 0, 0], ["O", "8d", 0.1828, 0.5325, 0.3174], ["N", "4c", 0.4743, 0.25, 0.4267]], "relaxed_in": "r²SCAN", "starting_structure": "a calculated one from the Materials Project"}, "values": {"infrared_active_lines": 25, "strongest_line_cm-1": 186, "its_intensity_km_per_mol": 2035, "total_intensity_km_per_mol": 9006, "highest_polar_longitudinal_frequency_cm-1": 710, "lines": [{"frequency_cm-1": 70, "symmetry": "B1u (∥ c)", "relative_intensity": 5, "raman_active": false, "kinetic_energy": "La 77%"}, {"frequency_cm-1": 79, "symmetry": "B3u (∥ a)", "relative_intensity": 8, "raman_active": false, "kinetic_energy": "La 64%, O 18%, Zr 16%"}, {"frequency_cm-1": 91, "symmetry": "Ag", "relative_intensity": null, "raman_active": true, "kinetic_energy": "La 95%"}, {"frequency_cm-1": 107, "symmetry": "Au", "relative_intensity": null, "raman_active": false, "kinetic_energy": "La 89%"}, {"frequency_cm-1": 110, "symmetry": "B2g", "relative_intensity": null, "raman_active": true, "kinetic_energy": "La 99%"}, {"frequency_cm-1": 123, "symmetry": "B2u (∥ b)", "relative_intensity": 20, "raman_active": false, "kinetic_energy": "O 46%, Zr 45%"}, {"frequency_cm-1": 123, "symmetry": "B2g", "relative_intensity": null, "raman_active": true, "kinetic_energy": "La 96%"}, {"frequency_cm-1": 126, "symmetry": "B3g", "relative_intensity": null, "raman_active": true, "kinetic_energy": "La 96%"}, {"frequency_cm-1": 126, "symmetry": "Au", "relative_intensity": null, "raman_active": false, "kinetic_energy": "Zr 62%, O 31%"}, {"frequency_cm-1": 129, "symmetry": "B3u (∥ a)", "relative_intensity": 26, "raman_active": false, "kinetic_energy": "La 52%, Zr 18%, O 16%"}, {"frequency_cm-1": 129, "symmetry": "B1u (∥ c)", "relative_intensity": 17, "raman_active": false, "kinetic_energy": "La 46%, O 37%"}, {"frequency_cm-1": 132, "symmetry": "Ag", "relative_intensity": null, "raman_active": true, "kinetic_energy": "La 86%"}, {"frequency_cm-1": 138, "symmetry": "Au", "relative_intensity": null, "raman_active": false, "kinetic_energy": "Zr 95%"}, {"frequency_cm-1": 151, "symmetry": "B2u (∥ b)", "relative_intensity": 0, "raman_active": false, "kinetic_energy": "Zr 55%, La 36%"}, {"frequency_cm-1": 160, "symmetry": "B1g", "relative_intensity": null, "raman_active": true, "kinetic_energy": "La 96%"}, {"frequency_cm-1": 178, "symmetry": "B2g", "relative_intensity": null, "raman_active": true, "kinetic_energy": "O 65%, N 32%"}, {"frequency_cm-1": 186, "symmetry": "B2u (∥ b)", "relative_intensity": 100, "raman_active": false, "kinetic_energy": "Zr 55%, O 35%", "motion": "stretches Zr–N"}, {"frequency_cm-1": 187, "symmetry": "B1u (∥ c)", "relative_intensity": 11, "raman_active": false, "kinetic_energy": "Zr 59%, O 18%, N 16%"}, {"frequency_cm-1": 190, "symmetry": "B3u (∥ a)", "relative_intensity": 0, "raman_active": false, "kinetic_energy": "Zr 44%, O 35%"}, {"frequency_cm-1": 197, "symmetry": "Ag", "relative_intensity": null, "raman_active": true, "kinetic_energy": "O 66%, La 18%, N 15%"}, {"frequency_cm-1": 201, "symmetry": "Au", "relative_intensity": null, "raman_active": false, "kinetic_energy": "O 58%, Zr 41%"}, {"frequency_cm-1": 216, "symmetry": "B3u (∥ a)", "relative_intensity": 59, "raman_active": false, "kinetic_energy": "N 52%, Zr 39%"}, {"frequency_cm-1": 221, "symmetry": "B1g", "relative_intensity": null, "raman_active": true, "kinetic_energy": "O 99%"}, {"frequency_cm-1": 235, "symmetry": "B1u (∥ c)", "relative_intensity": 24, "raman_active": false, "kinetic_energy": "N 38%, Zr 35%, O 25%"}, {"frequency_cm-1": 243, "symmetry": "B3u (∥ a)", "relative_intensity": 0, "raman_active": false, "kinetic_energy": "Zr 45%, O 30%, N 17%"}, {"frequency_cm-1": 245, "symmetry": "B2u (∥ b)", "relative_intensity": 11, "raman_active": false, "kinetic_energy": "O 47%, Zr 44%"}, {"frequency_cm-1": 272, "symmetry": "Au", "relative_intensity": null, "raman_active": false, "kinetic_energy": "Zr 56%, O 44%"}, {"frequency_cm-1": 281, "symmetry": "B1u (∥ c)", "relative_intensity": 11, "raman_active": false, "kinetic_energy": "Zr 45%, O 25%, N 23%"}, {"frequency_cm-1": 285, "symmetry": "B1u (∥ c)", "relative_intensity": 49, "raman_active": false, "kinetic_energy": "Zr 51%, N 28%, O 18%"}, {"frequency_cm-1": 287, "symmetry": "B3u (∥ a)", "relative_intensity": 10, "raman_active": false, "kinetic_energy": "Zr 58%, O 20%, N 16%"}, {"frequency_cm-1": 300, "symmetry": "B2u (∥ b)", "relative_intensity": 18, "raman_active": false, "kinetic_energy": "Zr 66%, O 31%"}, {"frequency_cm-1": 304, "symmetry": "Au", "relative_intensity": null, "raman_active": false, "kinetic_energy": "O 58%, Zr 39%"}, {"frequency_cm-1": 306, "symmetry": "Ag", "relative_intensity": null, "raman_active": true, "kinetic_energy": "N 99%"}, {"frequency_cm-1": 310, "symmetry": "B3g", "relative_intensity": null, "raman_active": true, "kinetic_energy": "O 96%"}, {"frequency_cm-1": 334, "symmetry": "B1u (∥ c)", "relative_intensity": 3, "raman_active": false, "kinetic_energy": "Zr 47%, O 36%"}, {"frequency_cm-1": 341, "symmetry": "B1g", "relative_intensity": null, "raman_active": true, "kinetic_energy": "O 95%"}, {"frequency_cm-1": 347, "symmetry": "Ag", "relative_intensity": null, "raman_active": true, "kinetic_energy": "O 91%"}, {"frequency_cm-1": 353, "symmetry": "B2g", "relative_intensity": null, "raman_active": true, "kinetic_energy": "N 74%, O 25%"}, {"frequency_cm-1": 373, "symmetry": "B3u (∥ a)", "relative_intensity": 0, "raman_active": false, "kinetic_energy": "N 61%, Zr 26%"}, {"frequency_cm-1": 413, "symmetry": "B3g", "relative_intensity": null, "raman_active": true, "kinetic_energy": "O 100%"}, {"frequency_cm-1": 428, "symmetry": "B1u (∥ c)", "relative_intensity": 2, "raman_active": false, "kinetic_energy": "N 60%, O 34%"}, {"frequency_cm-1": 429, "symmetry": "B2g", "relative_intensity": null, "raman_active": true, "kinetic_energy": "N 56%, O 43%"}, {"frequency_cm-1": 438, "symmetry": "Ag", "relative_intensity": null, "raman_active": true, "kinetic_energy": "N 73%, O 27%"}, {"frequency_cm-1": 449, "symmetry": "Au", "relative_intensity": null, "raman_active": false, "kinetic_energy": "N 92%", "motion": "stretches Zr–N"}, {"frequency_cm-1": 458, "symmetry": "B2u (∥ b)", "relative_intensity": 0, "raman_active": false, "kinetic_energy": "O 98%", "motion": "stretches Zr–O"}, {"frequency_cm-1": 472, "symmetry": "Au", "relative_intensity": null, "raman_active": false, "kinetic_energy": "O 93%", "motion": "stretches Zr–O"}, {"frequency_cm-1": 472, "symmetry": "B2g", "relative_intensity": null, "raman_active": true, "kinetic_energy": "O 69%, N 31%"}, {"frequency_cm-1": 478, "symmetry": "B3u (∥ a)", "relative_intensity": 17, "raman_active": false, "kinetic_energy": "O 82%", "motion": "stretches Zr–O"}, {"frequency_cm-1": 498, "symmetry": "B1u (∥ c)", "relative_intensity": 11, "raman_active": false, "kinetic_energy": "O 84%", "motion": "stretches Zr–O"}, {"frequency_cm-1": 498, "symmetry": "B3u (∥ a)", "relative_intensity": 1, "raman_active": false, "kinetic_energy": "O 72%, Zr 16%"}, {"frequency_cm-1": 507, "symmetry": "B2u (∥ b)", "relative_intensity": 38, "raman_active": false, "kinetic_energy": "N 76%, O 24%", "motion": "stretches Zr–N"}, {"frequency_cm-1": 521, "symmetry": "B1g", "relative_intensity": null, "raman_active": true, "kinetic_energy": "O 100%", "motion": "stretches Zr–O"}, {"frequency_cm-1": 529, "symmetry": "B3g", "relative_intensity": null, "raman_active": true, "kinetic_energy": "O 54%, N 46%", "motion": "stretches Zr–O and Zr–N"}, {"frequency_cm-1": 531, "symmetry": "Ag", "relative_intensity": null, "raman_active": true, "kinetic_energy": "O 100%", "motion": "stretches Zr–O"}, {"frequency_cm-1": 698, "symmetry": "B2g", "relative_intensity": null, "raman_active": true, "kinetic_energy": "O 97%", "motion": "stretches Zr–O"}, {"frequency_cm-1": 744, "symmetry": "B1g", "relative_intensity": null, "raman_active": true, "kinetic_energy": "N 96%", "motion": "stretches Zr–N"}, {"frequency_cm-1": 765, "symmetry": "B3g", "relative_intensity": null, "raman_active": true, "kinetic_energy": "N 54%, O 46%", "motion": "stretches Zr–N and Zr–O"}]}, "ground_state": {"method": "r²SCAN", "program": "dft", "energy_above_hull_meV_per_atom": 19, "magnetic_order": "none"}, "notes_on_the_results": {"notes": ["The Born charges, as means over directions and each element's atoms, are 4.16 for La, 6.01 for Zr, −3.05 for O and −4.07 for N. A line's dipole needn't follow from the mean Born charges, since their principal values run from −4.24 to −2.12 for O and from −5.72 to −2.97 for N."]}, "run_times": {"this_property": ["r²SCAN DFPT Γ-point phonons, permittivity and Born charges with their ground state (20 atoms, 72 k-points, further k-points of its own for the field's response): 68 s on 16 vCPUs (AMD EPYC)."]}}